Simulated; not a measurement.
{"formula": "SrCoZn3", "space_group": "Pm-3m", "property": "magnetic moments under pressure", "method": {"name": "r²SCAN, from cells of slightly less and more volume with the shape and atoms relaxed, at 0 K", "program": "dft", "known_error": "In our tests of r²SCAN on three strongly magnetic metals, the net moment's fall with pressure was within 12% of the measured one in two of them, but three times too small in YFe₂, and in 29 crystals whose d ln m/d ln V was 1 or more, another meta-GGA found no magnetic order in half, and typically differed by a factor of two in the rest."}, "notes": ["The remaining notes are on the crystal's structure and ground state.", "r²SCAN puts the magnetic metals Cr, Fe and Co too low in energy beside many of their compounds, so one that has been made can seem unstable, most of all where that element is among its competing phases."], "caution": "The crystal's structure or ground state is in some doubt; see the notes after the results.", "structure": {"cell": {"a": 4.634}, "sites": [["Sr", "1a", 0, 0, 0], ["Co", "1b", 0.5, 0.5, 0.5], ["Zn", "3c", 0, 0.5, 0.5]], "relaxed_in": "r²SCAN", "starting_structure": "a calculated one from the Alexandria database"}, "values": {"log_moment_slope_with_log_volume": 2.6, "hydrostatic_bulk_modulus_GPa": 64.5}, "ground_state": {"method": "r²SCAN", "program": "dft", "energy_above_hull_meV_per_atom": 126, "magnetic_order": "antiferromagnetic"}, "notes_on_the_results": {"notes": ["With 2% less and more volume (steps of 0.02 in ln V), and the shape and atoms relaxed, in the same magnetic order, the pressure changes by +1.35 and −1.23 GPa, which is a bulk modulus of 64.5 GPa.", "The integral of the spin density's size, which is 0.29 μB per atom, changes by −5.42% when squeezed and by +4.99% when stretched, so d ln m/d ln V is 2.60.", "The remaining notes are on the crystal's structure and ground state.", "Only some starts reach its moments, and DFT often gives such a metal moments that the real one lacks, so this one's may not be real."]}, "run_times": {"this_property": ["r²SCAN relaxation in a fixed cell, 3 runs (10 atoms, 432 k-points, spin-polarised, 1 step): 6 to 9 s each on 16 vCPUs, summing to 24 s."]}}